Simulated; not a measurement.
{"formula": "RbAuThTe3", "space_group": "Cmcm", "property": "Bader charges", "method": {"name": "r²SCAN+rVV10, with Bader's analysis of the density", "program": "our DFT code", "known_error": "In our tests on over 100 crystals, our DFT code's and VASP's mean charges of an element differed by 0.01 e in the median, and by about 0.3 e at most, in perchlorates, where our DFT code's match a calculation with all the electrons."}, "notes": ["Sites are numbered by element in the order of the structure's list, and are given only where an element's atoms differ by 0.05 e or more.", "A Bader charge is not an oxidation state: in a salt it's usually smaller, and in an alloy it also counts how the atoms share the space.", "Our own script averages the atoms' charges, and gives any maximum of the density on a bond between two like atoms of a non-metal or metalloid to those atoms.", "The values leave out spin–orbit coupling.", "The remaining notes are on the crystal's structure and ground state.", "The gap in r²SCAN+rVV10 is typically 20 to 30% too narrow, by our tests."], "values": {"mean_charges_e": {"Rb": 0.8, "Au": -0.42, "Th": 2.05, "Te": -0.81}, "charges_of_unlike_sites_e": {"Te1": -0.7, "Te2": -0.86}, "mean_basin_volumes_Å3": {"Rb": 28.3, "Au": 26.7, "Th": 23.2, "Te": 42.6}}, "structure": {"cell": {"a": 4.467, "b": 15.977, "c": 11.553}, "sites": [["Rb", "4c", 0, 0.2473, 0.25], ["Au", "4c", 0, 0.5341, 0.25], ["Th", "4a", 0, 0, 0], ["Te", "4c", 0, 0.9263, 0.25], ["Te", "8f", 0, 0.3667, 0.5536]], "relaxed_in": "r²SCAN+rVV10", "starting_structure": "a calculated one from the Open Quantum Materials Database"}, "ground_state": {"method": "r²SCAN+rVV10", "program": "our DFT code", "energy_above_hull_meV_per_atom": 0, "magnetic_order": "none"}, "run_times": {"this_property": ["Our DFT code, r²SCAN+rVV10 single point with Bader charges (12 atoms, 120 k-points): 67 s on 4 vCPUs (Intel Xeon)."]}}